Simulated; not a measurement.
{"formula": "Ta2Nb", "space_group": "P-3m1", "property": "orbital make-up of the electronic states", "method": {"name": "r²SCAN, with Löwdin's projections of the states", "program": "our DFT code", "known_error": "In our tests on 61 crystals, our DFT code and VASP agreed within 0.05 eV on a centre and 1 point on a share nine times in ten, but another choice of orbitals often changes a share by 10 to 60% of itself, and typically moves a centre by 0.1 eV, or by 0.3 for an early metal's d and 0.7 for a metal's p."}, "notes": ["Our DFT code projects the states on free atoms' orbitals, made orthogonal by Löwdin's method, and our own script averages over energy, so counts and shares are approximate.", "A shell's centre is the mean energy of the middle 80% of its filled states, over all its element's atoms, and its marks are the means around their 10% and 90% points. Its count includes its share of the bonds, so a formally empty shell has one too.", "Energies are from the Fermi level, and states are counted down to −17 eV. A shell may have gaps between its marks, so its centre is a mean and needn't be a level. Weight in a distant band can pull a mark far out, and the centre too.", "Densities of states are of both spins, and are converged to about 5%, except beside narrow peaks and in dips. Those at the Fermi level are averaged over about 0.1 eV, so beside a steep edge they take in its tail.", "The rest of the states lies in shells that aren't named, such as most elements' outer s, or in no orbital, as between the atoms. Most metals' empty p shells aren't projected on, so their neighbours' counts and shares take in part of that weight.", "These states are calculated without spin–orbit coupling, which would split Ta 5d."], "structure": {"cell": {"a": 4.67, "c": 2.866}, "sites": [["Ta", "2d", "1/3", "2/3", 0.3097], ["Nb", "1a", 0, 0, 0]], "relaxed_in": "r²SCAN", "starting_structure": "a calculated one from the Open Quantum Materials Database"}, "values": {"filled_shells": {"Ta 5d": {"electrons_per_atom": 4.0, "centre_eV": -1.71, "lower_mark_eV": -3.6, "upper_mark_eV": -0.3}, "Nb 4d": {"electrons_per_atom": 4.4, "centre_eV": -1.66, "lower_mark_eV": -3.7, "upper_mark_eV": -0.3}}, "states_at_the_fermi_level_per_eV_per_atom": 1.19, "mean_states_per_eV_per_atom_in_ranges_from_the_fermi_level": {"−1.5 to 0 eV": 1.53, "−0.3 to 0 eV": 1.54, "0 to 0.3 eV": 1.02, "0 to 1.5 eV": 0.61}, "shares_at_the_fermi_level_percent": {"Ta 5d": 56, "Nb 4d": 28, "the rest": 16}, "states_at_the_fermi_level_per_eV_per_atom_of_its_element": {"Ta 5d": 1.01, "Nb 4d": 0.99}}, "ground_state": {"method": "r²SCAN", "program": "our DFT code", "energy_above_hull_meV_per_atom": 0, "magnetic_order": "none"}, "notes_on_the_results": {"notes": ["Within 1.5 eV of the Fermi level the density of states, per eV and atom and averaged over about 0.1 eV, is highest (2.08) at −1.45 eV. It stays above half of that from −1.73 to +0.13 eV, which reaches beyond those 1.5 eV. Within 1.5 eV of the Fermi level it is lowest (0.31) at +1.05 eV."]}, "run_times": {"this_property": ["Our DFT code, r²SCAN single point with density of states (3 atoms, 972 k-points, 5,888-point k-mesh for the density of states): 18 s on 4 vCPUs (AMD EPYC)."]}}